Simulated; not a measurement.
{"what": "The passage of one Ta atom through monolayer 1H-MoS₂ with Nb in place of one Mo.", "series": ["Metals through monolayer 1H-MoS₂ with Nb in place of one Mo (the metal changes)", "Ta through openings in monolayer 1H-MoS₂ (the opening changes)"], "method": "Plane-wave PAW DFT in our DFT code, with a smooth cutoff about 450 eV, Gaussian smearing of 0.01 eV, a dipole correction and a search for lower electronic states at each minimum and top. Structures, and every value that names no other method, are from r²SCAN+rVV10 on Γ alone, at its own lattice constant. The values of HSE06+rVV10, rev-vdW-DF2, RPBE are single points at those structures, and not their own minima or saddles. HSE06's rVV10 has our DFT code's own fitted damping. RPBE has no dispersion. Each value under energies includes the change that r²SCAN+rVV10 gave on a Γ-centred 3×3 k-mesh. The periodic cell is neutral, with one guest, and the sheet free-standing, with no substrate, metal film or field. Energies are static, with no zero-point or thermal terms, and with collinear spin and no spin–orbit coupling.", "search": "The learned potential PET-MAD-S 1.6 proposed the structures: it dropped the atom on up to ten spots of each face (or of one, where they're alike) and put it at 16 random places in the sheet, all within 2.4 Å of the defect's middle, and relaxed 14 ways through, of which 3 had their minima relaxed in DFT. The minima and tops given here were then relaxed in r²SCAN+rVV10, with every atom free and the cell fixed, the tops by a climbing elastic band. The atom was also dropped into the widest channel in r²SCAN+rVV10 itself. The path is the lowest over all those hops, which may be joined through copies by symmetry. Hops that looked far lower than the highest weren't climbed. No path was tried on which the atom stays behind in place of one of the sheet's, so a lower route may exist. The landings and the path were chosen on the coarser k-mesh. In choosing the deepest minimum, one more within 0.15 eV of the lowest was also compared on the finer one.", "lab_check": "The barriers are unchecked, as we found no measured one for a metal's passage through a known opening. Against related measurements, mostly on supported sheets or bulk crystals, r²SCAN+rVV10 missed two of our marks. Taking a top under the free atom's energy plus 0.3 eV as passable, it gave 4 of 5 reported outcomes (3 of them inferred with DFT's help), but not the only one that was blocked, Au at bilayer silica. For K on graphene it gave a binding 46% (0.46 eV) stronger, and a height just over 7% lower, than those on graphite, against marks of 25% and 7%. It met our marks on 6 bond lengths in graphene's holes (1.2% off on average; 4 are EXAFS fits of N-doped carbon powders) and on adatoms' sites and magnetism (5 of 6 right, but not Co's site).", "known_errors": "The search can miss a lower path or minimum. A second one, with other random starts and twice the effort, moved 5 of 58 random cases' barriers by over 0.1 eV: one down by 0.4 eV (53%), and four up by 8 to 14%. Another learned potential led DFT to a barrier over 0.1 eV lower in 2 of 27 (by 4 to 5%), and to such a deeper minimum in 1 of 28 (by 7% of its binding). Cells about twice as large moved 10 barriers by 0.05 eV on average (1.5% of their mean, but 45% of the smallest), and their binding energies by up to 7%, though the cases that depend most on the k-mesh weren't among them. In 4 cases VASP, on the same structures, differed by up to 0.02 eV in the barrier (at most 8%) and up to 0.13 eV in the binding energy (29% of that one).", "definitions": "A minimum counts if the guest has pulled none of the sheet's atoms from its place and lies within 3.2 Å of the defect's axis, or else only where no other was found. A landing is the lowest such one that an atom dropped from that side relaxed into, which can lie within the sheet, or at which the proposed paths stopped at over 2.1 Å from the middle on that side, if the way from there has the same top. A barrier is the path's top over that landing, so it leaves out the energy to get away again afterwards. The binding energy is the free atom's and the empty sheet's, less that of the deepest minimum that counts, which needn't lie on the path. A height is over the sheet's middle plane, as that lies about the atom. The solid metal is bcc Ta.", "empty_sheet": {"cell": "Mo26S54Nb1", "unstrained_lattice_constant_A": 3.172, "faces_are_alike": true, "widest_straight_channel_radius_to_the_nuclei_A": 1.82, "cell_moment_muB": {"r²SCAN+rVV10": 1.0, "HSE06+rVV10": 1.0, "rev-vdW-DF2": 1.0, "RPBE": 1.0}, "highest_filled_and_lowest_empty_level_from_the_upper_vacuum_eV": {"r²SCAN+rVV10": [-6.12, -5.98], "HSE06+rVV10": [-6.37, -6.03]}, "about": "This is the lowest form that was found from starts near the plain cut. One whose atoms have hopped to other sites could be lower.", "largest_move_as_the_opening_relaxed_A": 0.05}, "free_atom_moment_muB": {"r²SCAN+rVV10": 3.0, "HSE06+rVV10": 3.0, "rev-vdW-DF2": 3.0, "RPBE": 3.0}, "outcome": "A trap lies on the path, out of which the atom has to climb about 3.2 eV in r²SCAN+rVV10, more than the barrier from above. In r²SCAN+rVV10 the cell's moment is 4 μB at the upper landing and 0 at the top, so the barrier assumes that the spin changes freely on the way.", "energies": {"barrier_from_above_eV": {"r²SCAN+rVV10": 1.67, "HSE06+rVV10": 1.22, "rev-vdW-DF2": 1.4, "RPBE": 1.81}, "binding_energy_eV": {"r²SCAN+rVV10": 4.83, "HSE06+rVV10": 4.92, "rev-vdW-DF2": 4.9, "RPBE": 4.08}, "top_over_the_free_atom_eV": {"r²SCAN+rVV10": -2.62, "HSE06+rVV10": -3.08, "rev-vdW-DF2": -2.63, "RPBE": -1.62}, "top_over_the_deepest_minimum_eV": {"r²SCAN+rVV10": 2.2, "HSE06+rVV10": 1.84, "rev-vdW-DF2": 2.26, "RPBE": 2.46}, "deepest_minimum_over_the_solid_metal_eV": {"r²SCAN+rVV10": 3.48}, "top_over_the_solid_metal_eV": {"r²SCAN+rVV10": 5.68}, "deepest_minimum_over_an_adatom_on_the_perfect_sheet_eV": {"r²SCAN+rVV10": -1.71, "HSE06+rVV10": -2.0, "rev-vdW-DF2": -1.73, "RPBE": -1.77}, "top_over_an_adatom_on_the_perfect_sheet_eV": {"r²SCAN+rVV10": 0.5, "HSE06+rVV10": -0.16, "rev-vdW-DF2": 0.53, "RPBE": 0.69}}, "agreement": {"barrier_from_above": "The 4 functionals span 0.59 eV (35% of r²SCAN+rVV10's value), and agree on the sign.", "binding_energy": "The 4 functionals span 0.84 eV (17% of r²SCAN+rVV10's value), and agree on the sign.", "top_over_the_free_atom": "The 4 functionals span 1.46 eV (56% of r²SCAN+rVV10's value), and agree on the sign."}, "landing_from_above": {"height_A": 3.11, "nearest_neighbours_A": {"S": [2.44, 2.44, 2.44], "Nb": [3.12]}, "guest_hirshfeld_moment_muB": 2.74, "guest_bader_charge_e": 0.98, "largest_move_of_a_sheet_atom_A": 0.09, "cell_moment_muB": {"r²SCAN+rVV10": 4.0, "HSE06+rVV10": 4.0, "rev-vdW-DF2": 4.0, "RPBE": 4.0}, "highest_filled_and_lowest_empty_level_from_the_upper_vacuum_eV": {"r²SCAN+rVV10": [-4.77, -4.3], "HSE06+rVV10": [-4.92, -4.12]}}, "deepest_minimum": {"height_A": -1.78, "nearest_neighbours_A": {"S": [2.29, 2.31, 2.49, 2.75], "Mo": [2.4, 3.05], "Nb": [3.01]}, "guest_hirshfeld_moment_muB": 0.0, "guest_bader_charge_e": 1.37, "sheet_bonds_opened": ["Mo–S from 2.41 to 3.58 Å", "Mo–S from 2.40 to 3.62 Å"], "largest_move_of_a_sheet_atom_A": 0.92, "cell_moment_muB": {"r²SCAN+rVV10": 0.0, "HSE06+rVV10": 0.0, "rev-vdW-DF2": 0.0, "RPBE": 0.0}, "highest_filled_and_lowest_empty_level_from_the_upper_vacuum_eV": {"r²SCAN+rVV10": [-5.85, -4.72], "HSE06+rVV10": [-6.14, -4.56]}}, "top_of_the_path": {"height_A": 0.68, "nearest_neighbours_A": {"S": [2.25, 2.35, 2.48, 2.49], "Mo": [2.5, 2.81, 3.36, 3.44], "Nb": [2.85]}, "guest_hirshfeld_moment_muB": 0.0, "guest_bader_charge_e": 1.57, "sheet_bonds_opened": ["Mo–Nb from 3.20 to 4.78 Å", "Mo–S from 2.40 to 4.71 Å", "Mo–S from 2.40 to 3.57 Å"], "sheet_bonds_made": ["Mo–S from 3.96 to 2.50 Å", "Mo–S from 3.96 to 2.58 Å"], "largest_move_of_a_sheet_atom_A": 1.55, "cell_moment_muB": {"r²SCAN+rVV10": 0.0, "HSE06+rVV10": 0.0, "rev-vdW-DF2": 0.0, "RPBE": 0.0}, "highest_filled_and_lowest_empty_level_from_the_upper_vacuum_eV": {"r²SCAN+rVV10": [-5.63, -4.73], "HSE06+rVV10": [-5.99, -4.58]}, "energy_of_bending_the_sheet_alone_eV": 7.6}, "lower_minimum_with_an_atom_of_the_sheet_out_of_its_place": {"under_the_deepest_that_counts_eV": 1.2, "height_A": -0.11, "from_the_axis_A": 0.06, "nearest_neighbours_A": {"S": [2.4, 2.4, 2.42, 2.44, 2.56], "Nb": [2.77], "Mo": [3.08, 3.13, 3.17, 3.22, 3.23, 3.25]}, "sheet_bonds_opened": ["Mo–S from 2.40 to 4.23 Å", "Nb–S from 2.45 to 3.86 Å", "Mo–Nb from 3.20 to 4.72 Å", "Nb–S from 2.45 to 4.46 Å", "Mo–Nb from 3.20 to 4.72 Å", "Mo–Nb from 3.20 to 5.23 Å", "Nb–S from 2.45 to 3.34 Å", "Nb–S from 2.45 to 5.06 Å", "Mo–S from 2.40 to 3.72 Å"], "sheet_bonds_made": ["Nb–S from 3.98 to 2.50 Å"]}, "path": {"about": "From above to below, in r²SCAN+rVV10, without the finer mesh. Energies count from the landing from above, and the images' include the smearing's entropy.", "steps": [{"minimum_eV": 0.0, "height_A": 3.11, "nearest_neighbours_A": {"S": [2.44, 2.44, 2.44], "Nb": [3.12]}}, {"hop": "a copy of another by symmetry", "top_eV": 0.51, "images_height_A": [3.11, 3.12, 2.99, 2.52, 2.22, 1.89, 2.11], "images_eV": [0.0, 0.29, 0.51, 0.02, -0.19, -1.41, -1.58], "images_cell_moment_muB": [4.0, 4.0, 4.0, 2.0, 0.0, 0.0, 0.0]}, {"minimum_eV": -1.58, "height_A": 2.11, "nearest_neighbours_A": {"S": [2.17, 2.46, 2.47], "Mo": [2.7, 3.38], "Nb": [2.74]}}, {"hop": "climbed", "top_eV": 0.71, "images_height_A": [2.11, 2.01, 1.78, 1.78, 1.72, 1.32, 1.09], "images_eV": [-1.58, -1.35, -0.5, -0.55, -0.26, 0.71, 0.6], "images_cell_moment_muB": [0, 0, 0, 0, 0, 0, 0], "its_dips_relaxed": [{"minimum_eV": -0.57, "height_A": 1.78, "nearest_neighbours_A": {"S": [2.29, 2.31, 2.49, 2.75], "Mo": [2.4, 3.05], "Nb": [3.01]}}]}, {"minimum_eV": 0.6, "height_A": 1.09, "nearest_neighbours_A": {"S": [2.29, 2.3, 2.41, 2.58], "Mo": [2.51, 2.99, 3.37], "Nb": [2.86]}}, {"hop": "climbed", "top_eV": 1.61, "images_height_A": [1.09, 0.69, 0.71, 1.09, 1.09, 1.21, 1.16, 0.68, 0.0], "images_eV": [0.6, -0.22, 0.69, 0.42, 0.53, 0.01, 0.62, 1.61, 0.91], "images_cell_moment_muB": [0, 0, 0, 0, 0, 0, 0, 0, 0], "its_dips_relaxed": [{"minimum_eV": -0.5, "height_A": 1.82, "nearest_neighbours_A": {"S": [2.29, 2.3, 2.31], "Mo": [2.42, 3.43], "Nb": [3.43]}}, {"minimum_eV": 0.42, "height_A": 1.09, "nearest_neighbours_A": {"S": [2.31, 2.32, 2.49, 2.56, 2.8], "Mo": [2.54, 2.8, 2.88], "Nb": [3.42]}}]}, {"minimum_eV": 0.91, "height_A": 0.0, "nearest_neighbours_A": {"S": [2.32, 2.32, 2.72, 2.72, 2.72, 2.72], "Mo": [2.4, 2.83, 3.26, 3.26], "Nb": [2.84]}}, {"hop": "climbed", "top_eV": 1.61, "images_height_A": [0.0, -0.22, -0.68, -1.19, -1.2, -1.09], "images_eV": [0.91, 1.16, 1.61, 0.74, 0.67, 0.6], "images_cell_moment_muB": [0, 0, 0, 0, 0, 0]}, {"minimum_eV": 0.6, "height_A": -1.09, "nearest_neighbours_A": {"S": [2.29, 2.3, 2.41, 2.59], "Mo": [2.5, 2.99, 3.37], "Nb": [2.86]}}, {"hop": "a copy of another by symmetry", "top_eV": 0.71, "images_height_A": [-1.09, -1.32, -1.72, -1.78, -1.78, -2.01, -2.11], "images_eV": [0.6, 0.71, -0.26, -0.55, -0.5, -1.35, -1.58], "images_cell_moment_muB": [0, 0, 0, 0, 0, 0, 0], "its_dips_relaxed": [{"minimum_eV": -0.57, "height_A": -1.78, "nearest_neighbours_A": {"S": [2.29, 2.31, 2.49, 2.75], "Mo": [2.4, 3.05], "Nb": [3.01]}}]}, {"minimum_eV": -1.58, "height_A": -2.11, "nearest_neighbours_A": {"S": [2.17, 2.46, 2.47], "Mo": [2.7, 3.38], "Nb": [2.74]}}, {"hop": "climbed", "top_eV": 0.51, "images_height_A": [-2.11, -1.89, -2.22, -2.52, -2.99, -3.12, -3.11], "images_eV": [-1.58, -1.41, -0.19, 0.02, 0.51, 0.29, 0.0], "images_cell_moment_muB": [0.0, 0.0, 0.0, 2.0, 4.0, 4.0, 4.0]}, {"minimum_eV": 0.0, "height_A": -3.11, "nearest_neighbours_A": {"S": [2.44, 2.44, 2.44], "Nb": [3.12]}}], "crosses_this_far_from_the_axis_A": 2.7, "higher_paths_tops_eV": [2.02, 2.74]}, "structures": {"about": "Cartesian positions in Å, from r²SCAN+rVV10, of the guest and of 24 of the sheet's atoms about its way.", "cell": [[14.276, 8.242, 0.0], [-14.276, 8.242, 0.0], [0.0, 0.0, 17.0]], "empty": ["Mo 3.20 -0.01 0.00", "S -3.17 1.83 1.55", "S -3.17 1.83 -1.55", "Nb 0.00 0.00 0.00", "S 1.63 -0.94 1.56", "S 1.63 -0.94 -1.56", "Mo -1.59 2.78 0.00", "S 0.00 1.88 1.56", "S 0.00 1.88 -1.56", "Mo 1.59 2.78 0.00", "Mo 0.00 -5.49 0.00", "Mo -1.61 -2.77 0.00", "S 0.00 -3.66 1.55", "S 0.00 -3.66 -1.55", "Mo 1.61 -2.77 0.00", "S 3.19 -3.68 1.55", "Mo -4.78 -2.76 0.00", "S -3.19 -3.68 1.55", "S -3.19 -3.68 -1.55", "S -4.78 -0.92 1.55", "S -4.78 -0.92 -1.55", "Mo -3.20 -0.01 0.00", "S -1.63 -0.94 1.56", "S -1.63 -0.94 -1.56"], "landing_from_above": ["Ta 0.00 0.00 3.15", "Mo 3.20 0.02 0.01", "S -3.20 1.85 1.57", "S -3.18 1.84 -1.55", "Nb 0.00 0.00 0.03", "S 1.66 -0.96 1.64", "S 1.61 -0.93 -1.54", "Mo -1.62 2.76 0.02", "S 0.00 1.91 1.63", "S 0.00 1.86 -1.54", "Mo 1.62 2.76 0.02", "Mo 0.00 -5.51 0.00", "Mo -1.58 -2.78 0.01", "S 0.00 -3.69 1.57", "S 0.00 -3.67 -1.55", "Mo 1.58 -2.78 0.01", "S 3.19 -3.69 1.56", "Mo -4.76 -2.75 0.00", "S -3.19 -3.69 1.56", "S -3.17 -3.67 -1.55", "S -4.79 -0.91 1.56", "S -4.76 -0.91 -1.55", "Mo -3.20 0.02 0.01", "S -1.66 -0.96 1.64", "S -1.61 -0.93 -1.54"], "deepest_minimum": ["Ta -0.90 -2.34 -1.81", "Mo 3.14 -0.03 -0.12", "S -3.19 1.86 1.56", "S -3.27 1.98 -1.52", "Nb -0.08 0.03 -0.14", "S 1.55 -0.98 1.39", "S 1.51 -1.01 -1.77", "Mo -1.62 2.81 0.01", "S 0.00 1.84 1.53", "S -0.02 1.97 -1.61", "Mo 1.59 2.76 -0.02", "Mo 0.06 -5.55 -0.05", "Mo -1.62 -2.78 0.44", "S 0.15 -3.75 1.56", "S 0.52 -4.14 -2.10", "Mo 1.61 -2.86 -0.15", "S 3.16 -3.66 1.51", "Mo -4.77 -2.72 0.05", "S -3.35 -3.76 1.74", "S -3.03 -3.58 -1.40", "S -4.74 -0.88 1.57", "S -4.80 -0.91 -1.53", "Mo -3.21 0.07 -0.05", "S -1.62 -0.77 1.60", "S -1.82 -0.27 -2.16"], "top_of_the_path": ["Ta -1.63 -2.03 0.83", "Mo 3.20 0.02 0.04", "S -3.24 2.04 1.68", "S -3.17 1.87 -1.45", "Nb 0.09 0.16 0.22", "S 1.72 -0.93 1.66", "S 1.56 -0.85 -1.48", "Mo -1.60 2.83 0.09", "S 0.04 2.07 1.71", "S -0.01 1.90 -1.47", "Mo 1.59 2.83 0.05", "Mo 0.40 -5.69 -0.16", "Mo -1.56 -4.30 -0.22", "S 0.06 -3.70 1.56", "S 0.21 -3.77 -1.70", "Mo 1.64 -2.72 0.01", "S 3.21 -3.69 1.53", "Mo -4.82 -2.70 0.01", "S -3.27 -3.74 1.54", "S -3.36 -3.73 -1.67", "S -4.86 -0.90 1.65", "S -4.72 -0.83 -1.45", "Mo -3.27 0.16 0.22", "S -1.62 -0.33 2.31", "S -1.62 -0.87 -1.20"]}, "run_times": ["relaxation with r²SCAN+rVV10 in our DFT code (3 atoms): 6 s on 8 vCPUs (AMD EPYC).", "starting structures, relaxed by the learned potential PET-MAD-S 1.6 (81 atoms): 45 s on 4 vCPUs (AMD EPYC).", "r²SCAN+rVV10 relaxations in our DFT code, with searches for lower electronic states, 21 runs (81 to 82 atoms): 160 to 2,799 s each on 16 vCPUs (AMD EPYC, AMD EPYC 9755, Intel Xeon).", "a search for resting places and paths, by the learned potential PET-MAD-S 1.6 (82 atoms): 3,085 s on 8 vCPUs (AMD EPYC).", "r²SCAN+rVV10 climbing elastic band in our DFT code, with a search for lower electronic states at its top, 7 runs (82 atoms): 776 to 1,541 s each on 16 vCPUs (AMD EPYC, Intel Xeon).", "single points in our DFT code, with searches for lower electronic states, by r²SCAN+rVV10, rev-vdW-DF2, RPBE, 6 runs (1 to 82 atoms): 84 to 2,009 s each on 16 vCPUs (AMD EPYC, AMD EPYC 9755, Intel Xeon).", "HSE06+rVV10 single point in our DFT code, started from r²SCAN+rVV10's, with searches for lower electronic states, 3 runs (82 atoms): 44 to 92 s each on one H100.", "single points in our DFT code, with searches for lower electronic states, by r²SCAN+rVV10 (81 atoms): 330 s on 16 vCPUs (AMD EPYC).", "HSE06+rVV10 single point in our DFT code, started from r²SCAN+rVV10's, with searches for lower electronic states, 2 runs (1 to 81 atoms): 16 to 78 s each on one H200.", "r²SCAN+rVV10 relaxation of the solid metal in our DFT code (1 atoms): 20 s on 8 vCPUs (AMD EPYC)."]}